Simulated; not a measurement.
{"formula": "Sr2ZrSnO6", "space_group": "P2_1/c", "property": "effective masses", "method": {"name": "r²SCAN without spin–orbit coupling or phonons, as the bare bands' conductivity masses, averaged over each edge's carriers at 300 K", "program": "The DFT code and BoltzTraP2 26.3.1", "known_error": "We have no test on bands as narrow as its holes', whose masses depend strongly on the functional, and whose real carriers often hop as small polarons, while in our tests the electrons' masses of 12 semiconductors were 8% off HSE06's."}, "notes": ["A carrier's mass is the harmonic mean over directions.", "The distance to the next band is the least at one k-point, among the states within 0.1 eV of the edge.", "Coordinates of k are in the reciprocal axes of the conventional cell.", "The remaining notes are on the crystal's structure and ground state.", "The gap in r²SCAN is typically 20 to 30% too narrow, by our tests."], "structure": {"cell": {"a": 5.761, "b": 5.783, "c": 9.977, "beta": 125.22}, "sites": [["Sr", "4e", 0.2561, 0.026, 0.7504], ["Zr", "2a", 0, 0, 0], ["Sn", "2d", 0.5, 0, 0.5], ["O", "4e", 0.1842, 0.014, 0.2517], ["O", "4e", 0.256, 0.7172, 0.0357], ["O", "4e", 0.3188, 0.22, 0.0352]], "relaxed_in": "r²SCAN", "starting_structure": "a calculated one from the Alexandria database"}, "values": {"electron_mass_mₑ": 0.61, "electron_masses_by_direction_mₑ": {"at 8° from the normal to the ab plane": 0.55, "along b": 0.63, "at 8° from a": 0.65}, "electron_density_of_states_mass_mₑ": 0.68, "effective_density_of_conduction_states_at_300_K_per_cm3": 1.4e+19, "conduction_bottom_at": "Γ", "distance_to_the_next_conduction_band_eV": 0.0, "hole_mass_mₑ": 3.2, "hole_masses_by_direction_mₑ": {"at 10° from the normal to the ab plane": 3.1, "along b": 3.2, "at 10° from a": 3.2}, "hole_density_of_states_mass_mₑ": 9.4, "effective_density_of_valence_states_at_300_K_per_cm3": 7.2e+20, "valence_top_at": "near k = (0.34, 0.31, −0.39)", "distance_to_the_next_valence_band_eV": 0.0}, "ground_state": {"method": "r²SCAN", "program": "dft", "energy_above_hull_meV_per_atom": 0, "magnetic_order": "none"}, "run_times": {"this_property": ["r²SCAN single point with band energies, 5 runs (20 atoms, 36 k-points): from 12 s (bands at 63 k-points) to 35 s (bands at 320 k-points) on 16 vCPUs (AMD EPYC), summing to 1.8 min.", "r²SCAN single point with band energies (20 atoms, 36 k-points, bands at 1 k-point): 11 s on 4 vCPUs (AMD EPYC).", "BoltzTraP2, band interpolation and Boltzmann transport (20 atoms, 11 bands, 565 irreducible k-points): 10 s on 4 vCPUs (AMD EPYC).", "Together these used 30 vCPU-minutes."]}}